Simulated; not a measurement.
{"formula": "Sn3Se2S", "space_group": "P-3m1", "property": "plasma frequency and Fermi velocity", "method": {"name": "r²SCAN+rVV10", "program": "The DFT code and BoltzTraP2 26.3.1", "known_error": "In our tests on 28 metals, its plasma frequencies missed the measured ones by 13% in the median and were mostly too high, most of all in the magnets Fe and FeSn, at 1.7 and 2.6 times the measured."}, "notes": ["The remaining notes are on the crystal's structure and ground state.", "The ground state's two gaps alone don't show whether spin–orbit coupling has inverted the bands."], "caution": "Some of these results are doubtful; see the notes after them.", "values": {"plasma_frequency_eV": null, "rms_fermi_velocity_1e5_m_per_s": null, "resistivity_times_mean_free_path_1e-16_ohm_m2": null}, "structure": {"cell": {"a": 4.182, "c": 10.251}, "sites": [["Sn", "1a", 0, 0, 0], ["Sn", "2d", "1/3", "2/3", 0.3423], ["Se", "2d", "1/3", "2/3", 0.8286], ["S", "1b", 0, 0, 0.5]], "relaxed_in": "r²SCAN+rVV10", "starting_structure": "a calculated one from the Open Quantum Materials Database"}, "ground_state": {"method": "r²SCAN+rVV10", "program": "dft", "energy_above_hull_meV_per_atom": 61, "magnetic_order": "none"}, "notes_on_the_results": {"notes": ["The sums over the Fermi surface are at 300 K, without spin–orbit coupling. The plasma frequency is Drude's, unscreened. All electrons are taken to have one mean free path λ, which isn't calculated. Correlations that make electrons heavier are left out. The figures below failed a check, so they are only a guide, and aren't given as values.", "The plasma frequency is 0.48 eV in the ab plane and 0.51 along c, with a root mean square of 0.49. The root-mean-square velocity is 5.01 × 10⁵ m/s. On their own k-mesh, these sums have 0.009 states per eV and atom at the Fermi level.", "The resistivity times λ is 1100 × 10⁻¹⁶ Ω m² in all directions. A product of over 999 isn't given as a value, since it is only rough, and the k-mesh's noise can make it far too low.", "With under 0.02 states per eV and atom at the Fermi level the sums are unsure, since the k-meshes may miss or misjudge such small pockets of carriers. The valence and conduction bands overlap by next to nothing, if at all, so the number of carriers depends strongly on the temperature.", "These figures aren't settled: between the two densest k-meshes that were used, the lowest, the middle and the highest plasma frequency differ by 0.09, 0.09 and 0.08 eV, and their root mean square by 18%.", "These figures fail our check of the slopes at some points, where the interpolated ones are about 17% too shallow.", "The remaining notes are on the crystal's structure and ground state.", "The ground state's bands, in r²SCAN+rVV10, touch or overlap only slightly, and that functional can close a real gap."]}, "run_times": {"this_property": ["r²SCAN+rVV10 single point with band energies (6 atoms, 144 k-points, bands at 68 k-points): 10 s on 4 vCPUs (AMD EPYC).", "r²SCAN+rVV10 single point with band energies, 12 runs (6 atoms, 144 k-points): from 7 s (bands at 168 k-points) to 46 s (bands at 2,798 k-points) on 16 vCPUs (AMD EPYC), summing to 3.9 min.", "BoltzTraP2, band interpolation and Boltzmann transport, 5 runs (6 atoms, 2 bands): from 4 s (68 irreducible k-points) to 43 s (2,719 irreducible k-points) on 4 vCPUs (Intel Xeon), summing to 64 s.", "BoltzTraP2, band interpolation and Boltzmann transport (6 atoms, 2 bands, 8,394 irreducible k-points): 5.4 min on 32 vCPUs (AMD EPYC).", "Together these used 4.0 vCPU-hours."]}}